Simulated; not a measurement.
{"formula": "KV2(P2O7)2", "space_group": "P-1", "property": "relaxed structure and formation energy", "method": {"name": "r²SCAN+U (U = 1 eV on V)", "program": "dft", "known_error": "On oxides and halides with a U in our tests, it missed measured formation enthalpies by 0.03 eV per atom and volumes by 1% on average. Its competing phases and elements may have used any of our builds. Put on one zero, their energies agreed within 0.13 meV per atom in nine of ten, but about one magnetic run in fifty ended in another state."}, "notes": ["The hull is built from a list of measured and predicted phases of these elements, in the same method. Most of those were relaxed by a learned potential and then loosely by DFT, which in a few left the potential's cell as it was.", "The energies of the metals with a U, and of O₂, F₂ and Cl₂, each have a shift that is fitted to measured formation enthalpies.", "A label such as P1 counts that element's sites, in the structure's order.", "The formation energy is relative to bcc K, V's fitted energy, black P (measured enthalpies usually start from red P or else from white P, which lies higher) and O₂'s fitted energy.", "r²SCAN+U can choose the wrong magnetic order, or give one to a crystal that really has none."], "caution": "Some of these results are doubtful; see the notes after them.", "structure": {"cell": {"a": 6.208, "b": 6.287, "c": 7.846, "alpha": 96.35, "beta": 102.55, "gamma": 105.58}, "sites": [["K", "1a", 0, 0, 0], ["V", "2i", 0.3793, 0.689, 0.2296], ["P", "2i", 0.181, 0.4606, 0.8067], ["P", "2i", 0.4885, 0.2442, 0.3293], ["O", "2i", 0.07, 0.6723, 0.2668], ["O", "2i", 0.2263, 0.6251, 0.9779], ["O", "2i", 0.2524, 0.6113, 0.6644], ["O", "2i", 0.3246, 0.3642, 0.239], ["O", "2i", 0.3276, 0.3005, 0.8265], ["O", "2i", 0.4349, 0.0141, 0.2218], ["O", "2i", 0.4874, 0.2406, 0.5221]], "relaxed_in": "r²SCAN+U (U = 1 eV on V)", "before_relaxation": {"source": "a guess, made by putting other elements into another crystal's structure, and relaxing or resizing it with learned potentials", "space_group": "P1", "cell": {"a": 6.255, "b": 6.322, "c": 7.984, "alpha": 96.73, "beta": 101.96, "gamma": 105.26}, "sites": [["K", "1a", 0, 0, 0], ["V", "1a", 0.3844, 0.6795, 0.2276], ["V", "1a", 0.6341, 0.3183, 0.76], ["P", "1a", 0.1984, 0.4682, 0.8065], ["P", "1a", 0.4959, 0.2363, 0.3224], ["P", "1a", 0.5213, 0.7616, 0.6648], ["P", "1a", 0.821, 0.5298, 0.1832], ["O", "1a", 0.0709, 0.6554, 0.2542], ["O", "1a", 0.2487, 0.6209, 0.982], ["O", "1a", 0.2684, 0.6312, 0.6762], ["O", "1a", 0.3352, 0.357, 0.2334], ["O", "1a", 0.3395, 0.3051, 0.8102], ["O", "1a", 0.4328, 0.0024, 0.2221], ["O", "1a", 0.5022, 0.7494, 0.4715], ["O", "1a", 0.5099, 0.2481, 0.5142], ["O", "1a", 0.587, 0.9958, 0.7644], ["O", "1a", 0.6801, 0.6937, 0.1792], ["O", "1a", 0.6837, 0.642, 0.7515], ["O", "1a", 0.7503, 0.3684, 0.3143], ["O", "1a", 0.7711, 0.3773, 0.0091], ["O", "1a", 0.9488, 0.3445, 0.7368]]}}, "values": {"formation_energy_eV_per_atom": -2.543, "energy_above_hull_meV_per_atom": 0, "band_gap_eV": 0.0, "states_at_fermi_level_per_eV_per_atom": 0.13, "unenhanced_sommerfeld_coefficient_mJ_per_K2_per_mol_of_atoms": 0.3, "density_g_per_cm3": 2.87, "volume_Å3_per_atom": 13.49, "magnetic_order": "ferromagnetic", "kind_of_order_is_decided_in_this_method": false, "net_moment_μB_per_formula_unit": 3.0, "dimensions_of_bonding": 3, "is_polar": false, "nearest_neighbours_Å": {"P–O": 1.5, "V–O": 1.89, "K–O": 2.78}, "neighbours": {"K": "10 O at 2.78 to 3.14 Å", "V": "6 O at 1.89 to 1.99 Å [VO₆ octahedron, angles 86 to 94°]", "P1 and P2": "4 O at 1.50 to 1.61 Å", "O1, O2, O5 and O6": "1 P at 1.50 to 1.53 Å, 1 V at 1.94 to 1.99 Å (P–O–V 132 to 145°) and 1 K at 2.85 to 3.14 Å", "O3": "2 P at 1.60 and 1.61 Å (125° apart)", "O4": "1 P at 1.52 Å, 1 V at 1.99 Å (P–O–V 130°) and 1 K at 2.78 Å", "O7": "1 P at 1.52 Å and 1 V at 1.89 Å (P–O–V 155°)"}, "shortest_distances_of_other_pairs_Å": {"K–P": 3.38, "K–V": 3.74}, "lowest_mixture_of_other_formulas": [{"formula": "KVP2O7", "space_group": "P2_1/c", "share_of_atoms": 0.524, "formation_energy_eV_per_atom": -2.606, "structure_is_from": "the Materials Project"}, {"formula": "VP2O7", "space_group": "P-1", "share_of_atoms": 0.476, "formation_energy_eV_per_atom": -2.462, "structure_is_from": "Alexandria"}], "energy_above_that_mixture_meV_per_atom": -5}, "notes_on_the_results": {"notes": ["DFT reaches this structure both by itself and after a learned potential has taken the relaxation's first steps. No distortion of lower symmetry was looked for, except any that an order of spins or orbitals brings, so the crystal may be unstable against one.", "The states at the Fermi level are averaged over about 0.1 eV. Its bands overlap so little that this average may be what gives it most of them, so they and the Sommerfeld coefficient are only rough.", "The crystal's relaxation began in space group P1 with 21 atoms in the primitive cell, and ended within 0.03 Å of the higher symmetry of space group P-1.", "Through its 6 O, V shares corners with 6 P. Through its 4 O, each P shares corners with 3 V and 1 P (P–O–P 125°). That count leaves out K.", "No other structure of this formula was found to lie lower.", "The magnetic order is undecided, since the lowest states are too close to rank with confidence.", "Occupations of the d shells' natural orbitals, out of 1 for each spin, with U = 1 eV on V: V, majority 0.99, 0.64, 0.28, 0.24, 0.17 and minority 0.24, 0.22, 0.12, 0.10, 0.08.", "The electrons with a U may settle in several states, and this is the lowest that a search found in this cell.", "Any gap is under 0.05 eV, as the valence and conduction bands touch or nearly do.", "The crystal comes out as a metal with its U, which suits insulators: a U favours moments, and an order of charges or orbitals that would open a gap can be missed."]}, "run_times": {"relaxation_and_ground_state": ["The learned potential PET-OMat, first guess at the structure, which DFT may not use (21 atoms): 15 s on 4 vCPUs (AMD EPYC).", "r²SCAN+U single point, 22 runs: from 16 s (21 atoms, 72 k-points, light settings) to 3.4 min (21 atoms, 72 k-points, spin-polarised, light settings) on 16 vCPUs, summing to 23 min.", "r²SCAN+U single point, 2 runs (21 atoms, 18 k-points, spin-polarised, light settings): 15 to 29 s each on 4 vCPUs (Intel Xeon).", "r²SCAN+U search for the lowest filling of the orbitals, 3 runs (21 atoms, 12 k-points, spin-polarised, light settings): 46 s to 4.5 min each on 4 vCPUs (Intel Xeon), summing to 8.7 min.", "r²SCAN+U relaxation, 10 runs (spin-polarised): from 72 s (21 atoms, 60 k-points, 7 steps) to 35 min (84 atoms, 40 k-points, 20 steps) on 16 vCPUs (Intel Xeon), summing to 92 min.", "r²SCAN+U single point, 4 runs (spin-polarised, light settings): from 1.9 min (42 atoms, 36 k-points) to 3.6 min (84 atoms, 20 k-points) on 16 vCPUs (Intel Xeon), summing to 12 min.", "r²SCAN+U single point with band energies, 4 runs (21 atoms, 384 k-points, spin-polarised): from 76 s (bands at 481 k-points) to 1.8 min (bands at 30 k-points) on 16 vCPUs, summing to 6.0 min.", "Together these used 36 vCPU-hours."]}}